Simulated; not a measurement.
{"formula": "Ba2MgAl3Ge4", "space_group": "P-4m2", "property": "plasma frequency and Fermi velocity", "method": {"name": "r²SCAN", "program": "The DFT code and BoltzTraP2 26.3.1", "known_error": "In our tests on 28 metals, its plasma frequencies missed the measured ones by 13% in the median and were mostly too high, most of all in the magnets Fe and FeSn, at 1.7 and 2.6 times the measured."}, "notes": ["BoltzTraP2 interpolated the bands from 228 irreducible k-points. The sums over the Fermi surface are at 300 K, without spin–orbit coupling. The plasma frequency is Drude's, unscreened. All electrons are taken to have one mean free path λ, which isn't calculated. Correlations that make electrons heavier are left out."], "values": {"plasma_frequency_eV": 4.84, "rms_fermi_velocity_1e5_m_per_s": 8.85, "resistivity_times_mean_free_path_1e-16_ohm_m2": 20.8, "lowest_plasma_frequency_eV": 1.02, "highest_plasma_frequency_eV": 5.88, "resistivity_times_mean_free_path_along_best_axis_1e-16_ohm_m2": 14.3, "resistivity_times_mean_free_path_along_worst_axis_1e-16_ohm_m2": 254}, "structure": {"cell": {"a": 4.772, "c": 10.265}, "sites": [["Ba", "2g", 0, 0.5, 0.2611], ["Mg", "1a", 0, 0, 0], ["Al", "1b", 0.5, 0.5, 0], ["Al", "2g", 0, 0.5, 0.6129], ["Ge", "1c", 0.5, 0.5, 0.5], ["Ge", "1d", 0, 0, 0.5], ["Ge", "2g", 0, 0.5, 0.8674]], "relaxed_in": "r²SCAN", "starting_structure": "a calculated one from the Alexandria database"}, "ground_state": {"method": "r²SCAN", "program": "dft", "energy_above_hull_meV_per_atom": 73, "magnetic_order": "none"}, "notes_on_the_results": {"notes": ["The plasma frequency is 5.88 eV in the ab plane and 1.02 along c, with a root mean square of 4.84. On their own k-mesh, these sums have 0.27 states per eV and atom at the Fermi level.", "The resistivity times λ is 14.3 × 10⁻¹⁶ Ω m² in the ab plane and 254 along c, with a harmonic mean of 20.8."]}, "run_times": {"this_property": ["r²SCAN single point with band energies (10 atoms, 192 k-points, bands at 40 k-points): 15 s on 4 vCPUs (AMD EPYC).", "r²SCAN single point with band energies, 4 runs (10 atoms, 192 k-points): from 12 s (bands at 105 k-points) to 21 s (bands at 320 k-points) on 16 vCPUs (AMD EPYC), summing to 66 s.", "BoltzTraP2, band interpolation and Boltzmann transport, 3 runs (10 atoms, 5 bands): from 8 s (40 irreducible k-points) to 9 s (105 irreducible k-points) on 4 vCPUs (AMD EPYC), summing to 25 s.", "Together these used 20 vCPU-minutes."]}}